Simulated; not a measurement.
{"formula": "Y3Sc2S7", "space_group": "Cm", "property": "electric field gradients and quadrupole couplings", "method": {"name": "r²SCAN", "program": "dft", "known_error": "In our tests on 74 crystals, 83 quadrupole couplings of various elements lay typically 10% from the measured ones, and within 25% four times in five, though small ones can be far off."}, "notes": ["The gradients are for atoms at rest. Vzz is the tensor's principal value of largest size. A coupling is the size of eQVzz/h, for the isotope's tabulated quadrupole moment Q (Stone, IAEA, INDC(NDS)-0833, 2021). A site's number counts its element's sites in the structure's order."], "caution": "Some of these results are doubtful; see the notes after them.", "structure": {"cell": {"a": 12.38, "b": 3.736, "c": 11.398, "beta": 104.43}, "sites": [["Y", "2a", 0, 0, 0], ["Y", "2a", 0.1872, 0, 0.7592], ["Y", "2a", 0.5855, 0, 0.383], ["Sc", "2a", 0.7773, 0, 0.156], ["Sc", "2a", 0.8863, 0, 0.5721], ["S", "2a", 0.1541, 0, 0.2216], ["S", "2a", 0.2335, 0, 0.5239], ["S", "2a", 0.3868, 0, 0.0858], ["S", "2a", 0.5386, 0, 0.6223], ["S", "2a", 0.6362, 0, 0.9336], ["S", "2a", 0.8526, 0, 0.7832], ["S", "2a", 0.9198, 0, 0.3609]], "relaxed_in": "r²SCAN", "starting_structure": "a guess, made by putting other elements into another crystal's structure, and relaxing or resizing it with learned potentials"}, "values": {"sites": {"Y1": {"Vzz_1e21_V_per_m2": -0.56, "asymmetry": 0.39}, "Y2": {"Vzz_1e21_V_per_m2": -4.41, "asymmetry": 0.93}, "Y3": {"Vzz_1e21_V_per_m2": 5.25, "asymmetry": 0.76}, "Sc1": {"Vzz_1e21_V_per_m2": 0.99, "asymmetry": 0.07, "Vzz_axis": "towards a neighbouring S", "isotope": "45Sc", "quadrupole_coupling_size_MHz": 5.25, "highest_NQR_line_MHz": 1.12}, "Sc2": {"Vzz_1e21_V_per_m2": -1.35, "asymmetry": 0.03, "Vzz_axis": "towards a neighbouring S", "isotope": "45Sc", "quadrupole_coupling_size_MHz": 7.19, "highest_NQR_line_MHz": 1.54}, "S1": {"Vzz_1e21_V_per_m2": -3.0, "asymmetry": 0.15, "isotope": "33S", "quadrupole_coupling_size_MHz": 5.04, "highest_NQR_line_MHz": 2.53}, "S2": {"Vzz_1e21_V_per_m2": -2.38, "asymmetry": 0.21, "isotope": "33S", "quadrupole_coupling_size_MHz": 3.99, "highest_NQR_line_MHz": 2.01}, "S3": {"Vzz_1e21_V_per_m2": -1.1, "asymmetry": 0.23, "isotope": "33S", "quadrupole_coupling_size_MHz": 1.84, "highest_NQR_line_MHz": 0.928}, "S4": {"Vzz_1e21_V_per_m2": -2.11, "asymmetry": 0.25, "isotope": "33S", "quadrupole_coupling_size_MHz": 3.53, "highest_NQR_line_MHz": 1.78}, "S5": {"Vzz_1e21_V_per_m2": -1.98, "asymmetry": 0.81, "isotope": "33S", "quadrupole_coupling_size_MHz": 3.32, "highest_NQR_line_MHz": 1.83}, "S6": {"Vzz_1e21_V_per_m2": 1.56, "asymmetry": 0.04, "isotope": "33S", "quadrupole_coupling_size_MHz": 2.62, "highest_NQR_line_MHz": 1.31}, "S7": {"Vzz_1e21_V_per_m2": 1.93, "asymmetry": 0.35, "isotope": "33S", "quadrupole_coupling_size_MHz": 3.25, "highest_NQR_line_MHz": 1.66}}}, "ground_state": {"method": "r²SCAN", "program": "dft", "energy_above_hull_meV_per_atom": 6, "magnetic_order": "none"}, "notes_on_the_results": {"notes": ["At Y1, Y2, Y3, S1, S2, S3, S4, S5, S6 and S7, a coarser mesh of k-points may change the gradient by up to a quarter, or by 0.04 × 10²¹ V/m² where it is small.", "Where the asymmetry is near 1, Vzz's sign and axis say little.", "The remaining notes are on the crystal's structure and ground state.", "Learned potentials relaxed some other structures of this formula and put them higher, and DFT didn't calculate them, so one may still be lower."]}, "run_times": {"this_property": ["r²SCAN single point with electric field gradients, 2 runs (12 atoms): 12 s (432 k-points) and 25 s (800 k-points) on 16 vCPUs (AMD EPYC)."]}}